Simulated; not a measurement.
{"formula": "ScHCl", "space_group": "R-3m", "property": "Seebeck coefficient against doping and temperature", "of": {"carriers": "holes"}, "method": {"name": "Boltzmann equation at a constant relaxation time, on HSE06's bands with spin–orbit coupling, as our own script fitted them to its levels and r²SCAN's", "program": "The DFT code and BoltzTraP2 26.3.1", "known_error": "In our tests on five undoped semimetals at 300 K, it had the wrong sign in two, and missed the measured coefficients by 8 to 79 μV/K, while it gave another, Fe₂VAl, a false gap of about 1 eV. In later tests with the DFT code on ScAs and WSi₂, whose bands overlap by over 1 eV, it had the right signs, and missed their small coefficients by up to 7 μV/K. Our only test on a doped crystal whose bands overlap by over 0.1 eV in r²SCAN was Cu₃SbSe₄, which is really a semiconductor, and there it missed measured coefficients by up to 370 μV/K. Our checks add no k-points between the lines that a note describes, so a value can occasionally be off by several times what they show, above all where many bands cross near an edge, as in a supercell."}, "notes": ["Each mass is that of one parabolic band with as many holes and the same conductivity or Seebeck coefficient. Those are of the holes alone, and count the undoped crystal's own among them.", "While one sign of carrier conducts, the coefficient depends on how the relaxation time changes with energy, and not on its length. The second set of values has scattering in proportion to the density of states, which in doped crystals missed measurements by more, nearly always falling short, and sometimes had the wrong sign. Among undoped semimetals it had the measured sign in CoSi, NbP, NbAs, TaAs and ScAs, but on r²SCAN's bands not in Fe₂VAl.", "Doping only moves the Fermi level in the static crystal's bands, which is crude at 10²¹ per cm³. Phonon drag and polarons are left out, and whether the crystal can be so doped or so heated isn't calculated."], "caution": "Some of these results are doubtful; see the notes after them.", "values": {"net_doping_per_cm3": [1e+18, 1e+19, 1e+20, 1e+21], "seebeck_coefficient_microvolt_per_K": {"300 K": [-30, -29, -27, 11], "600 K": [-33, -33, -29, 20], "900 K": [-33, -32, -28, 22]}, "seebeck_coefficient_with_scattering_by_density_of_states_microvolt_per_K": {"300 K": [96, 97, 102, 5], "600 K": [94, 94, 90, 14], "900 K": [83, 82, 79, 24]}, "seebeck_coefficient_by_axis_microvolt_per_K": {"a": {"300 K": [-29, -29, -26, 11], "600 K": [-33, -33, -28, 20], "900 K": [-33, -32, -27, 22]}, "c": {"300 K": [null, null, null, null], "600 K": [null, null, null, null], "900 K": [null, null, null, null]}}, "conductivity_over_relaxation_time_1e18_per_ohm_m_s": {"300 K": [33, 33, 32, 40], "600 K": [35, 35, 34, 40], "900 K": [38, 38, 37, 41]}, "conductivity_over_relaxation_time_by_axis_1e18_per_ohm_m_s": {"a": {"300 K": [49, 49, 47, 60], "600 K": [52, 52, 51, 60], "900 K": [57, 56, 56, 61]}, "c": {"300 K": [null, null, null, null], "600 K": [null, null, null, null], "900 K": [null, null, null, null]}}, "undoped_seebeck_coefficient_microvolt_per_K": {"300 K": -30, "600 K": -33, "900 K": -33}, "undoped_seebeck_coefficient_with_scattering_by_density_of_states_microvolt_per_K": {"300 K": 96, "600 K": 94, "900 K": 83}, "undoped_seebeck_coefficient_by_axis_microvolt_per_K": {"a": {"300 K": -29, "600 K": -33, "900 K": -33}, "c": {"300 K": null, "600 K": null, "900 K": null}}, "undoped_conductivity_over_relaxation_time_1e18_per_ohm_m_s": {"300 K": 33, "600 K": 35, "900 K": 38}, "undoped_conductivity_over_relaxation_time_by_axis_1e18_per_ohm_m_s": {"a": {"300 K": 49, "600 K": 52, "900 K": 57}, "c": {"300 K": null, "600 K": null, "900 K": null}}, "undoped_carriers_of_each_sign_per_cm3": {"300 K": 4.6e+20, "600 K": 5e+20, "900 K": 5.7e+20}, "fermi_level_below_the_valence_band_top_eV": {"300 K": [0.27, 0.27, 0.28, 0.54], "600 K": [0.3, 0.3, 0.31, 0.54], "900 K": [0.33, 0.33, 0.34, 0.55]}, "conductivity_mass_in_electron_masses": {"300 K": [0.58, 0.58, 0.58, 0.71], "600 K": [0.6, 0.6, 0.6, 0.72], "900 K": [0.63, 0.63, 0.63, 0.73]}, "seebeck_mass_in_electron_masses": {"300 K": [0.47, 0.46, 0.46, 0.36], "600 K": [0.46, 0.46, 0.45, 0.37], "900 K": [0.45, 0.45, 0.44, 0.37]}, "highest_power_factor_over_relaxation_time_1e10_W_per_m_K2_s": {"300 K": 0.58, "600 K": 1.5, "900 K": 2.0}, "doping_at_that_power_factor_per_cm3": {"300 K": 8e+20, "600 K": 1e+21, "900 K": 1e+21}, "seebeck_coefficient_at_that_power_factor_microvolt_per_K": {"300 K": 13, "600 K": 20, "900 K": 22}, "overlap_of_these_bands_eV": 0.32}, "structure": {"cell": {"a": 3.474, "c": 26.338}, "sites": [["Sc", "6c", 0, 0, 0.119], ["H", "6c", 0, 0, 0.195], ["Cl", "6c", 0, 0, 0.3912]], "relaxed_in": "r²SCAN+rVV10", "starting_structure": "a calculated one from the Materials Project"}, "ground_state": {"method": "r²SCAN+rVV10", "program": "dft", "energy_above_hull_meV_per_atom": 0, "magnetic_order": "none"}, "notes_on_the_results": {"notes": ["The bands are r²SCAN's, corrected by a fit to HSE06's own levels at 62 k-points. Near the edges the fit misses a point that is left out of it by about 4 meV, on average.", "The bands have an overlap of 0.32 eV, against an overlap of 0.38 eV in r²SCAN with spin–orbit coupling. A narrow gap or an overlap can change much with the method, and these results with it.", "Within 0.3 eV of their top, the valence bands have maxima at the zone-boundary point k = (0, 0, 1.5) (one valley). Here k is in the reciprocal axes of the conventional cell. Valleys with a barrier of under 15 meV between them count as one. Where two bands cross, the interpolation can make the crossing look like a valley.", "The sums count the calculated bands' states within 1.2 eV of the band edges, with BoltzTraP2's limit on the Fermi function's argument (fd._FD_XMAX) set to 60. For the second set, our script finds the mean squared velocity at each energy in bins of 0.005 meV, on up to eight randomly shifted k-meshes.", "BoltzTraP2 interpolated the bands from 1,945 k-points that symmetry leaves distinct, and misses further points near the edges by about 1 meV. The crystal's lattice planes lie up to 8.8 Å apart, so each k-point near a band edge was put on a line of 16 across the zone, at right angles to those planes. As a check, the sums were repeated with lines of half as many, and with a Fourier series that is smoother from one line to the next, and on a coarser mesh of the interpolated bands, each time with other random shifts. That changes the given tables of Seebeck coefficients and conductivities by 1% or less, with a coefficient's size taken as at least 86 μV/K and at most 500. The values along an axis are null wherever it conducts under 2% as well as the best, since the fit's errors of a few meV can exceed the bands' own dispersion along it.", "If the real crystal has a gap, even HSE06 may leave it too narrow or closed, since the structure was relaxed without one, which can move the bonds that set it.", "The undoped crystal's own electrons and holes change the coefficient by 10 μV/K or more up to 10²⁰ per cm³ at 300 K, up to 10²⁰ at 600 K and up to 10²¹ at 900 K, and the second set's often at heavier doping and lower temperature too. Those values, of which some even have their sign reversed, hang on the overlap, and on giving electrons and holes the same relaxation time.", "The undoped values hang on the overlap, and the coefficient above all on the assumption that electrons and holes have the same relaxation time. At 300, 600 and 900 K the two sets disagree even in its sign, so the bands alone don't settle it.", "The values without an axis are for grains of all orientations side by side. It can conduct under 5% as well along c as it does at best, so the coefficient there is of little use, and a few carriers of the other sign can set it.", "The highest power factor is sought among the dopings of 10¹⁷ to 10²¹ per cm³ that give the coefficient the carriers' own sign, and leave the Fermi level within 0.5 eV of the overlap. At 600 and 900 K it is still rising at one of those limits. At 300, 600 and 900 K its coefficient is under 100 μV/K in size, so the carriers' own conduction of heat would leave a poor thermoelectric."]}, "run_times": {"this_property": ["r²SCAN single point, 2 runs (6 atoms): 5 s (98 k-points) and 9 s (1,058 k-points) on 4 vCPUs (Intel Xeon).", "r²SCAN single point with band energies, 2 runs (6 atoms, 578 k-points): 6 s (bands at 8 k-points) and 15 s (bands at 267 k-points) on 4 vCPUs (Intel Xeon).", "r²SCAN single point with band energies (6 atoms, 578 k-points, bands at 1,008 k-points): 11 s on 16 vCPUs (AMD EPYC).", "r²SCAN+SOC single point with band energies, 7 runs (6 atoms, 722 k-points): from 7 s (bands at 14 k-points) to 15 s (bands at 60 k-points) on 16 vCPUs, summing to 75 s.", "Gaussian-process model of a hybrid's correction to the bands, 3 runs: 1 s each on 4 vCPUs (AMD EPYC), summing to 3 s.", "HSE06+SOC single point with band energies, 2 runs (6 atoms, 100 k-points, light settings): 37 s (bands at 20 k-points) and 50 s (bands at 28 k-points) on 16 vCPUs (AMD EPYC).", "r²SCAN+SOC single point with band energies, 6 runs (6 atoms, 722 k-points): from 14 s to 34 s (both of those: bands at 238 k-points) on 16 vCPUs (Intel Xeon), summing to 2.0 min.", "BoltzTraP2, band interpolation and Boltzmann transport, 4 runs (6 atoms, 6 bands): from 24 s (981 irreducible k-points) to 59 s (1,945 irreducible k-points) on 4 vCPUs (AMD EPYC), summing to 2.4 min.", "BoltzTraP2, band interpolation and search for valleys (6 atoms, 6 bands, 521 irreducible k-points): 7 s on 4 vCPUs (AMD EPYC).", "Together these used 90 vCPU-minutes."]}}